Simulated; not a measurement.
{"formula": "Ca2Au4ZnAl3", "space_group": "P-4m2", "property": "optical response and colour of a metal", "method": {"name": "r²SCAN", "program": "dft", "known_error": "In our tests on 21 metals, its reflectance near 633 nm missed the measured one by 4 percentage points in the median, but by 19 to 28 in copper, TiN and AuAl₂, and in an earlier test by 38 in VN."}, "notes": ["The spectrum is that of independent particles, without local fields or spin–orbit coupling. The free electrons' damping isn't calculated, but taken as 0.1 eV. The transitions between bands are smeared by 0.1 eV, and their lifetimes, which would smooth peaks and dips, are left out.", "A reflectance is a flat surface's at normal incidence, and the colour is that of its mirror reflection in daylight. They and ε are means over polarisations. The film is free-standing and has that mean ε, and the sunlight is AM1.5G. The sphere is far smaller than the wavelength, and a value for a range is a mean over photon energy.", "r²SCAN puts the filled d bands of Au too high, so any transitions from them begin too low, in a true metal by some tenths of an eV.", "The lowest plasmon is taken as the first energy at which ε₁ rises through zero with an ε₂ under 2, or under 5 if that zero is sharp. The strongest peak of energy loss can lie far higher. Over 8 eV ε₁ often grazes zero, so the plasmon can be many eV wide, and another zero could have counted. Its energy hasn't been tested against measurement."], "values": {"unscreened_plasma_energy_of_free_electrons_eV": 5.38, "least_unscreened_plasma_energy_over_polarisations_eV": 4.47, "polarisation_of_plasmon_and_onset": "across c", "lowest_plasmon_eV": 8.39, "interband_onset_eV": null, "reflectance_percent": {"450 nm": 66, "550 nm": 69, "633 nm": 73, "650 nm": 74}, "permittivity_at_633_nm": {"ε1": -15, "ε2": 14}, "interband_ε2": {"0.5 eV": 82, "0.75 eV": 63, "1 eV": 34, "1.25 eV": 27, "1.5 eV": 23, "2 eV": 12, "3 eV": 6.0, "5 eV": 5.6}, "plasmonic_quality_−ε1/ε2_at_633_nm": 1.1, "colour_CIELAB": {"L*": 87, "a*": 2, "b*": 2, "C*": 3}, "sunlight_absorbed_by_an_opaque_piece_percent": 27, "daylight_through_a_10_nm_film_percent": 31, "width_of_hyperbolic_range_eV": 0.0, "absorption_of_a_small_sphere_in_water_um2_per_um3": {"400 to 700 nm": 22, "700 to 1350 nm": 3.8}, "mean_interband_ε2_from_800_to_2500_nm": 43}, "structure": {"cell": {"a": 4.416, "c": 10.337}, "sites": [["Ca", "2g", 0, 0.5, 0.25], ["Au", "1a", 0, 0, 0], ["Au", "1b", 0.5, 0.5, 0], ["Au", "2g", 0, 0.5, 0.6323], ["Zn", "1c", 0.5, 0.5, 0.5], ["Al", "1d", 0, 0, 0.5], ["Al", "2g", 0, 0.5, 0.8728]], "relaxed_in": "r²SCAN", "starting_structure": "a calculated one from the Alexandria database"}, "ground_state": {"method": "r²SCAN", "program": "dft", "energy_above_hull_meV_per_atom": 11, "magnetic_order": "none"}, "notes_on_the_results": {"notes": ["The free electrons' plasma energy is 5.38 eV (5.8 across c and 4.5 along c). The plasmon is given for light polarised across c, where the crystal conducts best. With the transitions between bands, the lowest plasmon lies at 8.39 eV, where that polarisation's ε₁ rises through zero and ε₂, with the free electrons' part, is 1.8. By axis, the lowest plasmons are: none under 8 eV across c and 3.61 eV along c.", "Up to 8 eV, the mean ε₂ of the transitions between bands has a local peak of 5.7 at 5.2 eV. For light polarised across c, the ε₂ of the transitions between bands is already over 1 at 0.3 eV, the lowest energy that is looked at, so no onset is given. A clear window, in which it stays under 1 just above the plasmon, is looked for only where the plasmon lies under 5 eV.", "At 633 nm, by axis, ε is −13 + 14i across c and −20 + 12i along c. Depending on the polarisation, it reflects 70% across c and 81% along c, a contrast of 11 points.", "Between 0.5 and 5 eV, a small sphere of it in water absorbs with its most prominent peak at 3.40 eV, where its cross-section for each volume is 89 μm² per μm³ and ε is −2.5 + 2.7i for the polarisation that absorbs most. The sphere's plasmon needs ε₁ near −3.5 and a small ε₂.", "From 3.62 eV to 5.09 eV, ε₁ is negative for one polarisation and positive for another. But to count as hyperbolic it has to be larger in size than ε₂ in both, and no such range is 0.05 eV wide. Within that stretch it comes nearest at 4.21 eV, where ε is −0.71 + 4.7i across c and 0.76 + 5.0i along c."]}, "run_times": {"this_property": ["r²SCAN single point with independent-particle optics (10 atoms, 294 k-points, 147-point k-mesh for the optics, 132 bands, k·p interpolation between the k-points): 77 s on 4 vCPUs (AMD EPYC)."]}}